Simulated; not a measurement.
{"title": "Diffusion of Bi through RuAl, by Al vacancies", "series": ["Bi in intermetallic compounds, on a host atom's site", "Guests in RuAl, on the Al site"], "method": "Plane-wave PAW DFT in our DFT code, in a neutral periodic cell of the ideal crystal, of fixed size, at 0 K, with no zero-point energy or spin–orbit coupling. The learned potentials PET-MAD-S 1.6 and PET-OMat-S 1.0 proposed starting structures, and give none of the values. r²SCAN relaxed them with quicker settings: a 2×2×2 k-mesh, a smearing of 0.2 eV, coarser grids, larger cores for a host's late metals, and plane waves that fade out around 390 eV. r²SCAN's energies are single points at those structures, on a 5×5×5 mesh (interpolated from a coarser one) with that cutoff at 450 eV and a search for lower electronic and magnetic states, and are extrapolated from a smearing of 0.1 eV to none. PBEsol, RPBE and optB86b-vdW gave single points on the coarse mesh, with spin only where r²SCAN has moments and with those structures stretched to each one's own lattice, and take r²SCAN's correction for the mesh.", "search": "As the barrier was high, each potential led a search of its own. In the one that is kept, the potential found 9 forms and tried 46 paths between them. Over both, r²SCAN made 26 relaxations, screened the saddles that could matter by single points, and made 6 climbing-image elastic bands, from bent starts. No saddle's vibrations were calculated. The search allows one vacancy, within 5.4 Å of the guest, and at most one host atom on a wrong site, so it leaves out clusters of vacancies. This is diffusion through the perfect lattice, while in a real film grain boundaries are often much faster.", "definitions": "The migration barrier is the highest saddle of the lowest path found on which the guest can travel without end, over the defect's lowest form. The pair has to travel as a whole, so the vacancy must also get round the guest, or leave it and come back. A binding energy is positive where the two attract. The activation energies are the highest saddle over the lone guest on its site, with and without the cost of making the vacancy, and hold at low temperature while few guests are paired. But where a vacancy costs less than the binding energy, most guests on these sites are paired in equilibrium, so the one with equilibrium vacancies counts from the pair, and equals the migration barrier. Clusters aren't allowed for. A guest that prefers another sort of site has to pay that difference too. A removed host atom goes to a reservoir at either of two limits. Each is where the host meets that pure element (hexagonal close-packed Ru; face-centred cubic Al) or, if that comes first, where the other element's vacancies cost nothing. Each method has its own limits, which are named as in r²SCAN. These are outer bounds, which ignore antisites, the host's other compounds and any that the guest would form. A relaxation volume is by how much the defect would swell a free crystal, and directions are on the conventional cell's three axes.", "known_errors": "Against measurements, the main method's activation energies with equilibrium vacancies, taken at a pure element's chemical potential or midway between the two and not at these records' narrower limits, were 51% off on average (2.25 eV, and at worst 101% too high, for Mo in MoSi₂) for 10 cases in TiC, ZrC, NbC, NiAl, MoSi₂, TiSi₂, CoSi₂ and TiN, and 9 were too high. That misses our mark for the values. The other functionals erred alike. The cell's size and the search's limits explain a part. The rest, which wasn't tested, is probably that real samples are off stoichiometry, and diffuse by clusters of defects or along boundaries. So diffusion in a real film may be many decades faster. The barrier wasn't checked apart from the other terms. In tests, a final mesh 1.6 times as dense moved 9 barriers by 0.01 eV on average (0.4% of their size, and 0.03 eV at most), and 21 vacancies' formation energies by 0.03 eV on average (1.4% of their size, and 0.13 eV at most). Cells of twice the size moved 14 barriers by 0.09 eV on average (3.0% of their size, and 0.39 eV at most), and 12 vacancies' formation energies by 0.07 eV on average (2.3% of their size, and 0.29 eV at most). VASP in our DFT code's place moved 7 barriers by 0.01 eV on average (0.3% of their size, and 0.02 eV at most), and 4 vacancies' formation energies by 0.01 eV on average (0.3% of their size, and 0.02 eV at most). The search can miss a lower path or form. Of 53 routes that a test searched again, twice as hard and with other potentials, 4 ended with a saddle or a resting form over 0.1 eV lower, and 2 with one that much higher, by up to 23% of the barrier. Binding energies are less sure in proportion. The denser mesh moved 7 of them by 0.03 eV on average (9% of their size, and 0.06 eV at most), and the larger cells moved 10 by 0.04 eV (10%, and 0.14 eV at most).", "doubts": ["Some of these results are doubtful; see the notes after them."], "host": {"name": "RuAl", "structure": "CsCl type", "space_group": "Pm-3m (221)", "r²SCAN lattice constants, Å": [2.983, 2.983, 2.983], "r²SCAN bulk modulus, GPa": 220, "supercell": "108 sites, at least 12.66 Å from their images", "formation energy, eV per atom": {"r²SCAN": -0.71, "PBEsol": -0.63, "RPBE": -0.63, "optB86b-vdW": -0.63}, "r²SCAN mean Bader charges, e": {"Ru": -2.12, "Al": 2.12}, "r²SCAN chemical potentials, in eV from the pure elements'": {"Ru-rich": {"Ru": 0.0, "Al": -1.42}, "Al-rich": {"Ru": -1.42, "Al": 0.0}}}, "values": {"migration barrier, eV": {"r²SCAN": 3.63, "PBEsol": 3.46, "RPBE": 3.14, "optB86b-vdW": 3.23}, "vacancy's formation energy, eV": {"against pure Al": {"r²SCAN": 3.77, "PBEsol": 3.79, "RPBE": 3.54, "optB86b-vdW": 3.7}, "Ru-rich": {"r²SCAN": 2.35, "PBEsol": 2.54, "RPBE": 2.27, "optB86b-vdW": 2.45}, "Al-rich": {"r²SCAN": 3.77, "PBEsol": 3.79, "RPBE": 3.54, "optB86b-vdW": 3.7}}, "activation energy with equilibrium vacancies, eV": {"Ru-rich": {"r²SCAN": 5.38, "PBEsol": 5.43, "RPBE": 4.85, "optB86b-vdW": 5.11}, "Al-rich": {"r²SCAN": 6.8, "PBEsol": 6.68, "RPBE": 6.12, "optB86b-vdW": 6.37}}, "the lone vacancy": "It rebuilds itself, which gains 0.94 eV in r²SCAN with the quicker settings. Empty or shared site: Ru. An atom of Ru stands on a site of Al.", "binding energy of the lowest pair, eV": {"r²SCAN": 0.6, "PBEsol": 0.57, "RPBE": 0.56, "optB86b-vdW": 0.57}, "activation energy at a fixed concentration of vacancies, eV": {"r²SCAN": 3.03, "PBEsol": 2.89, "RPBE": 2.58, "optB86b-vdW": 2.66}, "the path's highest hop that moves the guest": {"in which": "the guest moves 2.73 Å", "its top over the lowest pair, eV": {"r²SCAN": 3.23, "PBEsol": 3.03, "RPBE": 2.67, "optB86b-vdW": 2.83}}, "directions": "That barrier is for travel in all three dimensions.", "agreement": "r²SCAN, PBEsol, RPBE and optB86b-vdW put the migration barrier from 3.14 to 3.63 eV, a spread of 13% of r²SCAN's value."}, "rates": {"about": "Each is log₁₀ of a rate in s⁻¹, as ν exp(−E/kT) with that functional's energy. ν is 6.9 THz, the frequency in a sine-shaped well of the limiting hop's r²SCAN height, length and mass. That leaves out the entropy and the number of equivalent hops, which can add two or more decades, and an error of 0.1 eV is 0.75 decades at 400 °C.", "one pair's passages over the highest saddle": {"100 °C": {"r²SCAN": -36.2, "PBEsol": -33.8, "RPBE": -29.6, "optB86b-vdW": -30.8}, "400 °C": {"r²SCAN": -14.3, "PBEsol": -13.0, "RPBE": -10.7, "optB86b-vdW": -11.4}, "800 °C": {"r²SCAN": -4.2, "PBEsol": -3.4, "RPBE": -1.9, "optB86b-vdW": -2.3}}}, "the lowest form, in r²SCAN": {"form": "The guest is on a site of Al, 0.19 Å from its centre. Empty or shared site: Ru (2.4 Å from the guest). An atom of Ru (4.7 Å from the guest) stands on a site of Al.", "guest's nearest atoms' distances, Å": {"Ru": [2.62, 2.62, 2.62, 2.67, 2.68, 2.68, 2.76], "Al": [2.99, 2.99, 2.99, 3.15, 3.15, 3.15]}, "guest's Bader charge, e": 0.24, "guest's Bader volume, Å³": 18.9, "guest's moment, μB": 0.0, "relaxation volume, Å³": 8.3, "atoms around the guest (x y z from it, Å)": "Ru 1.66 1.43 1.42; Ru -1.43 -1.66 1.42; Ru -1.43 1.43 -1.67; Ru 1.61 -1.61 1.41; Ru -1.41 -1.61 -1.61; Ru 1.61 1.41 -1.61; Ru 1.59 -1.59 -1.59; Al 0.15 -0.15 2.98; Al -2.98 -0.15 -0.15; Al 0.15 2.98 -0.15; Al 0.11 -3.14 -0.11; Al 3.14 -0.11 -0.11; Al 0.11 -0.11 -3.15"}, "the highest saddle, in r²SCAN": {"on a hop in which": "an atom of Al moves 3.04 Å", "that atom's nearest atoms' distances, Å": {"Ru": [2.31, 2.31, 2.35, 2.35]}, "guest's nearest atoms' distances, Å": {"Ru": [2.63, 2.63, 2.65, 2.65, 2.68, 2.68, 2.68, 2.68], "Al": [3.05, 3.06, 3.09, 3.09, 3.13, 3.27]}, "guest's Bader charge, e": 0.36, "guest's Bader volume, Å³": 16.8, "guest's moment, μB": 0.0, "relaxation volume, Å³": 11.5, "atoms around the guest (x y z from it, Å)": "Ru -1.53 -1.54 1.48; Ru -1.53 1.54 1.48; Ru 1.57 -1.69 1.31; Ru 1.57 1.69 1.31; Ru -1.53 -1.51 -1.59; Ru -1.53 1.51 -1.59; Ru 1.50 -1.52 -1.61; Ru 1.50 1.52 -1.61; Al 3.04 0.00 -0.13; Al -3.06 0.00 -0.06; Al -0.06 -3.08 -0.11; Al -0.06 3.08 -0.11; Al -0.02 0.00 -3.13; Al 1.43 0.00 2.94"}, "path": {"about": "Energies here are r²SCAN's with the quicker settings, over form A, which is the lowest with the final ones. These hops can be repeated without end, and each round advances the guest by 2.11 Å along [0 1 1] on average.", "forms": {"A": {"energy, eV": 0.0, "form": "The guest is on a site of Al, 0.19 Å from its centre. Empty or shared site: Ru (2.4 Å from the guest). An atom of Ru (4.7 Å from the guest) stands on a site of Al."}, "B": {"energy, eV": 0.11, "form": "The guest is on a site of Al, 0.17 Å from its centre. Empty or shared site: Ru (2.4 Å from the guest). An atom of Ru (3.9 Å from the guest) stands on a site of Al."}, "C": {"energy, eV": 1.48, "form": "The guest is on a site of Al, 0.04 Å from its centre. Empty site: Al (4.2 Å from the guest)."}, "D": {"energy, eV": 1.14, "form": "The guest is on a site of Al, 0.12 Å from its centre. Empty site: Al (2.9 Å from the guest)."}}, "hops": [{"from": "B", "to": "C", "in which": "an atom of Ru moves 2.24 Å", "top, eV": 1.89}, {"from": "C", "to": "D", "in which": "an atom of Al moves 3.04 Å", "top, eV": 3.64}, {"from": "D", "to": "D", "in which": "the guest moves 2.73 Å", "top, eV": 3.21}, {"from": "D", "to": "C", "in which": "an atom of Al moves 3.04 Å", "top, eV": 3.64}, {"from": "C", "to": "B", "in which": "an atom of Ru moves 2.24 Å", "top, eV": 1.89}]}, "notes_on_the_results": {"doubts": ["The final run for the lowest pair fell 0.07 eV into another electronic or magnetic state, and the atoms weren't relaxed again.", "A host atom's hop limits the path, and atoms can take wrong sites well under its top. Cycles with two host atoms on wrong sites weren't tried, so the barrier is an upper bound.", "The final run for the lone vacancy fell 0.07 eV into another electronic or magnetic state, and the atoms weren't relaxed again."]}, "run_times": ["r²SCAN relaxation of the perfect supercell, in our DFT code (108 atoms): 33 s on 16 vCPUs (AMD EPYC).", "r²SCAN single points at the full cutoff, on the fine mesh with a search for lower electronic states, and on the coarse mesh, in our DFT code, 2 runs (107 to 108 atoms): 963 to 1,224 s each on 16 vCPUs (AMD EPYC).", "single points in PBEsol, RPBE, optB86b-vdW, in our DFT code, 2 runs (107 to 108 atoms): 70 to 1,050 s each on 8 vCPUs (AMD EPYC).", "relaxations of a reference crystal or molecule in each functional, in our DFT code, 8 runs (1 to 6 atoms): 5 to 60 s each on 8 vCPUs (AMD EPYC).", "a search for forms and paths with the learned potential PET-MAD-S 1.6, which only proposes structures (107 atoms): 577 s on 8 vCPUs (Intel Xeon).", "a stretch of the search for the lowest path, which is many r²SCAN relaxations and elastic bands, in our DFT code, 2 runs (107 atoms): 60 to 77 s each on one H100.", "a search for forms and paths with the learned potential PET-OMat-S 1.0, which only proposes structures (107 atoms): 623 s on 8 vCPUs (Intel Xeon).", "r²SCAN single points at the full cutoff, on the fine mesh with a search for lower electronic states, and on the coarse mesh, in our DFT code, 4 runs (107 to 108 atoms): 44 to 98 s each on one H100.", "single points in PBEsol, RPBE, optB86b-vdW, in our DFT code, 2 runs (107 to 108 atoms): 15 to 48 s each on one H100.", "a search for single sites' forms with the learned potential PET-MAD-S 1.6, which only proposes structures, 2 runs (107 to 108 atoms): 123 to 175 s each on 4 vCPUs (AMD EPYC, Intel Xeon).", "r²SCAN relaxations of one site, in our DFT code, 2 runs (107 to 108 atoms): 42 to 65 s each on 8 vCPUs (AMD EPYC)."]}